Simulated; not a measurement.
{"formula": "Rb(NH3)2Se", "space_group": "C2/c", "property": "optical response and colour of a metal", "method": {"name": "r²SCAN+rVV10", "program": "dft", "known_error": "In our tests on 21 metals, its reflectance near 633 nm missed the measured one by 4 percentage points in the median, but by 19 to 28 in copper, TiN and AuAl₂, and in an earlier test by 38 in VN."}, "notes": ["The spectrum is that of independent particles, without local fields or spin–orbit coupling. The free electrons' damping isn't calculated, but taken as 0.1 eV. The transitions between bands are smeared by 0.1 eV, and their lifetimes, which would smooth peaks and dips, are left out.", "A reflectance is a flat surface's at normal incidence, and the colour is that of its mirror reflection in daylight. They and ε are means over polarisations. The film is free-standing and has that mean ε, and the sunlight is AM1.5G. The sphere is far smaller than the wavelength, and a value for a range is a mean over photon energy. The dip is the lowest clear local minimum from 390 to 750 nm, and its place is only rough.", "The lowest plasmon is taken as the first energy at which ε₁ rises through zero with an ε₂ under 2, or under 5 if that zero is sharp. The strongest peak of energy loss can lie far higher."], "caution": "Some of these results are doubtful; see the notes after them.", "structure": {"cell": {"a": 6.393, "b": 19.078, "c": 5.314, "beta": 126.02}, "sites": [["Rb", "4e", 0, 0.0874, 0.25], ["N", "8f", 0.2058, 0.3178, 0.1709], ["H", "8f", 0.0523, 0.2848, 0.0824], ["H", "8f", 0.1275, 0.3663, 0.0799], ["H", "8f", 0.2096, 0.1955, 0.935], ["Se", "4e", 0, 0.5168, 0.25]], "relaxed_in": "r²SCAN+rVV10", "starting_structure": "a calculated one from the Alexandria database"}, "values": {"unscreened_plasma_energy_of_free_electrons_eV": 2.56, "least_unscreened_plasma_energy_over_polarisations_eV": 0.02, "polarisation_of_plasmon_and_onset": "in the direction in which the crystal conducts best", "lowest_plasmon_eV": 2.11, "interband_onset_eV": 2.52, "width_of_clear_window_above_plasmon_eV": 0.41, "reflectance_percent": {"450 nm": 11, "550 nm": 6, "633 nm": 29, "650 nm": 31}, "permittivity_at_633_nm": {"ε1": 1.8, "ε2": 0.12}, "dip_in_reflectance": {"wavelength_nm": 550, "reflectance_percent": 6}, "interband_ε2": {"0.5 eV": 0.01, "0.75 eV": 0.0, "1 eV": 0.0, "1.25 eV": 0.0, "1.5 eV": 0.0, "2 eV": 0.04, "3 eV": 0.95, "5 eV": 0.95}, "colour_CIELAB": {"L*": 40, "a*": 33, "b*": 2, "C*": 33}, "sunlight_absorbed_by_an_opaque_piece_percent": 73, "daylight_through_a_10_nm_film_percent": 97, "width_of_hyperbolic_range_eV": 1.76, "absorption_of_a_small_sphere_in_water_um2_per_um3": {"400 to 700 nm": 4.5, "700 to 1350 nm": 18}, "mean_interband_ε2_from_800_to_2500_nm": 0.0}, "ground_state": {"method": "r²SCAN+rVV10", "program": "dft", "energy_above_hull_meV_per_atom": 30, "magnetic_order": "none"}, "notes_on_the_results": {"notes": ["The free electrons' plasma energy is 2.56 eV (4.4 along c, 0.1 perpendicular to the bc plane and 0.0 along b). The plasmon is given for light polarised in the direction in which the crystal conducts best. With the transitions between bands, the lowest plasmon lies at 2.11 eV, where that polarisation's ε₁ rises through zero and ε₂, with the free electrons' part, is 0.30.", "Up to 8 eV, the mean ε₂ of the transitions between bands has local peaks of 2.9 at 3.7 eV and 3.0 at 6.8 eV. For light polarised in the direction in which the crystal conducts best, the ε₂ of the transitions between bands first reaches 1 at 2.52 eV. It stays under 1 from the plasmon up to 2.52 eV, which is a clear window of 0.41 eV.", "At 633 nm, by axis, ε is −0.99 + 0.35i along c, 3.1 + 0.01i perpendicular to the bc plane and 3.3 + 0.00i along b. Depending on the polarisation, the reflectance runs from 8 to 71%, a contrast of 63 points.", "Between 0.5 and 5 eV, a small sphere of it in water absorbs with its most prominent peak at 1.65 eV, where its cross-section for each volume is 134 μm² per μm³ and ε is −3.5 + 0.44i for the polarisation that absorbs most. The sphere's plasmon needs ε₁ near −3.5 and a small ε₂.", "From 0.3 eV, the lowest energy that is looked at, to 2.06 eV the crystal is hyperbolic: ε₁ is negative for one polarisation and positive for another, and in both larger in size than ε₂. The loss matters least at 1.30 eV, where ε is −8.5 + 0.89i along c and 3.0 + 0.00i perpendicular to the bc plane. Its upper end is set by the negative ε₁, and just beyond it ε is −0.27 + 0.32i along c. The next widest such range is from 4.12 to 4.46 eV.", "Local fields would change ε most for light polarised perpendicular to its layers. Its free electrons move almost only along one direction. Such a metal often opens a gap by a Peierls distortion, which needs a larger cell or less symmetry than the relaxation allows.", "The remaining notes are on the crystal's structure and ground state.", "The ground state's bands, in r²SCAN+rVV10, touch or overlap only slightly, and that functional can close a real gap."]}, "run_times": {"this_property": ["r²SCAN+rVV10 single point with independent-particle optics (20 atoms, 72 k-points, 125 bands, k·p interpolation between the k-points): 20 s on 16 vCPUs (Intel Xeon)."]}}